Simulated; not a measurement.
{"formula": "In5Sn4Bi", "space_group": "P4/mmm", "property": "relaxed structure and formation energy", "method": {"name": "r²SCAN", "program": "dft", "known_error": "On alloys and other crystals with few anions or none in our tests, it missed measured formation enthalpies by 0.05 eV per atom and volumes by 1.5% on average. Its competing phases and elements may have used any of our builds. Put on one zero, their energies agreed within 0.13 meV per atom in nine of ten, but about one magnetic run in fifty ended in another state."}, "notes": ["A learned potential took the relaxation's first steps, and DFT finished it. No distortion of lower symmetry was looked for, except any that an order of spins or orbitals brings, so the crystal may be unstable against one.", "The hull is built from a list of measured and predicted phases of these elements, in the same method. Most of those were relaxed by a learned potential and then loosely by DFT, which in a few left the potential's cell as it was.", "Without spin–orbit coupling, which lowers free atoms of Tl, Pb, Bi and Po, the cohesive energy is too high.", "The states at the Fermi level are averaged over about 0.1 eV.", "A label such as In1 counts that element's sites, in the structure's order.", "The formation energy is relative to tetragonal In, grey Sn and rhombohedral Bi.", "Our list of phases has no other structure of this formula, so none was compared.", "r²SCAN puts grey tin, the reference for Sn, about 0.1 eV per atom too far below white tin, the metal (against the real difference in Mehl et al., arXiv:2010.07168). So a metal's formation energy can be about 0.1 eV too high for each Sn atom, as our fit to measured intermetallics also finds, with a wide scatter. That changes its energy above the hull only where elemental Sn is a competing phase."], "structure": {"cell": {"a": 3.554, "c": 21.617}, "sites": [["In", "1a", 0, 0, 0], ["In", "2g", 0, 0, 0.1969], ["In", "2g", 0, 0, 0.393], ["Sn", "2h", 0.5, 0.5, 0.0989], ["Sn", "2h", 0.5, 0.5, 0.2941], ["Bi", "1d", 0.5, 0.5, 0.5]], "relaxed_in": "r²SCAN", "before_relaxation": {"source": "a calculated one from the Alexandria database", "space_group": "P4/mmm", "cell": {"a": 3.387, "c": 24.511}, "sites": [["In", "1a", 0, 0, 0], ["In", "2g", 0, 0, 0.1967], ["In", "2g", 0, 0, 0.3941], ["Sn", "2h", 0.5, 0.5, 0.098], ["Sn", "2h", 0.5, 0.5, 0.2945], ["Bi", "1d", 0.5, 0.5, 0.5]]}}, "values": {"formation_energy_eV_per_atom": 0.113, "energy_above_hull_meV_per_atom": 138, "cohesive_energy_eV_per_atom": 2.62, "band_gap_eV": 0.0, "states_at_fermi_level_per_eV_per_atom": 0.49, "unenhanced_sommerfeld_coefficient_mJ_per_K2_per_mol_of_atoms": 1.15, "density_g_per_cm3": 7.65, "volume_Å3_per_atom": 27.3, "magnetic_order": "none", "formation_energy_with_spin_orbit_eV_per_atom": 0.114, "band_gap_with_spin_orbit_eV": 0.0, "states_at_fermi_level_with_spin_orbit_per_eV_per_atom": 0.49, "dimensions_of_bonding": 3, "is_polar": false, "nearest_neighbours_Å": {"In–Sn": 3.28, "In–Bi": 3.42}, "neighbours": {"In1": "8 Sn at 3.30 Å and 4 In at 3.55 Å [cuboctahedron]", "In2": "8 Sn (4 at 3.28 and 4 at 3.29 Å) and 4 In at 3.55 Å [cuboctahedron]", "In3": "4 Sn at 3.30 Å, 4 Bi at 3.42 Å and 4 In at 3.55 Å [cuboctahedron]", "Sn1": "8 In (4 at 3.29 and 4 at 3.30 Å) and 4 Sn at 3.55 Å [cuboctahedron]", "Sn2": "8 In (4 at 3.28 and 4 at 3.30 Å) and 4 Sn at 3.55 Å [cuboctahedron]", "Bi": "8 In at 3.42 Å and 4 Bi at 3.55 Å [cuboctahedron]"}, "lowest_mixture_of_other_formulas": [{"formula": "In", "space_group": "Cmce", "share_of_atoms": 0.4, "formation_energy_eV_per_atom": -0.019, "lies_below_the_elements_reference": true, "structure_is_by_analogy": true}, {"formula": "Sn", "share_of_atoms": 0.4}, {"formula": "InBi", "space_group": "F-43m", "share_of_atoms": 0.2, "formation_energy_eV_per_atom": -0.087, "structure_is_from": "the Materials Project"}], "energy_above_that_mixture_meV_per_atom": 138}, "notes_on_the_results": {"notes": ["The values with spin–orbit coupling rest on a further run, with no atom moved. All the others leave it out. The coupling's change in the states at the Fermi level is only rough, above all near a band's edge, since its tetrahedra aren't corrected for the bands' curvature.", "The InBi in the mixture lies 63 meV per atom below a measured form, which is in space group P4/nmm (COD 9008957).", "No moments survive from a start with parallel spins."]}, "run_times": {"relaxation_and_ground_state": ["The learned potential PET-MAD, first guess at the structure, which DFT may not use (10 atoms): 13 s on 4 vCPUs (AMD EPYC).", "r²SCAN single point, 3 runs (10 atoms): from 9 s (128 k-points, light settings) to 15 s (128 k-points, spin-polarised, light settings) on 4 vCPUs (AMD EPYC), summing to 39 s.", "r²SCAN relaxation, 2 runs (10 atoms): 15 s (392 k-points, 4 steps) and 16 s (144 k-points, 8 steps) on 16 vCPUs (AMD EPYC).", "r²SCAN single point with band energies (10 atoms, 162 k-points, bands at 100 k-points): 12 s on 16 vCPUs (AMD EPYC).", "r²SCAN single point with density of states (10 atoms, 98 k-points, 784-point k-mesh for the density of states): 8 s on 16 vCPUs (AMD EPYC).", "r²SCAN+SOC single point with density of states (10 atoms, 98 k-points, 784-point k-mesh for the density of states): 31 s on 16 vCPUs (AMD EPYC).", "Together these used 25 vCPU-minutes."]}}